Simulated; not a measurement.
{"formula": "Ca7CuPt2O12", "space_group": "C2", "property": "vacancy", "of": {"defect": "Cu vacancy", "charge": 0}, "method": {"name": "r²SCAN supercell, relaxed in a fixed cell", "program": "dft", "known_error": "In 25 pure metals the vacancy's energy was 0.3 eV from the measured one on average and up to 1.1 eV off, and five vacancies other than O's in compounds with a gap were 0.2 to 1.1 eV too low; no alloy or metallic compound was checked, and of magnetic compounds only two oxides, whose O vacancies were 0.3 and 0.9 eV too high."}, "notes": ["Only the neutral defect was calculated, though in a crystal with a gap a charged one may cost less.", "The values leave out spin–orbit coupling.", "The remaining notes are on the crystal's structure and ground state.", "r²SCAN binds monovalent Cu in oxides too weakly against divalent Cu and the metal, by about 0.1 eV for each Cu atom in our test against measurement. So it makes Cu₂O unstable against CuO and Cu, though the real one is stable.", "r²SCAN can choose the wrong magnetic order, or give one to a crystal that really has none."], "caution": "The crystal's structure or ground state is in some doubt; see the notes after the results.", "structure": {"cell": {"a": 9.145, "b": 9.311, "c": 6.487, "beta": 91.1}, "sites": [["Ca", "2a", 0, 0, 0], ["Ca", "2a", 0, 0.3582, 0], ["Ca", "2b", 0, 0.2104, 0.5], ["Ca", "4c", 0.1808, 0.6836, 0.1341], ["Ca", "4c", 0.1867, 0.5415, 0.6322], ["Cu", "2b", 0, 0.8036, 0.5], ["Pt", "4c", 0.246, 0.8693, 0.75], ["O", "4c", 0.0641, 0.4741, 0.3034], ["O", "4c", 0.0557, 0.7645, 0.793], ["O", "4c", 0.1359, 0.0518, 0.6868], ["O", "4c", 0.1372, 0.1878, 0.1822], ["O", "4c", 0.2131, 0.8038, 0.456], ["O", "4c", 0.2375, 0.4274, 0.9505]], "relaxed_in": "r²SCAN", "starting_structure": "a measured one from the Crystallography Open Database"}, "values": {"formation_energy_with_its_atom_put_in_its_element_eV": null, "element_as": null, "change_of_net_moment_muB": null}, "ground_state": {"method": "r²SCAN", "program": "dft", "energy_above_hull_meV_per_atom": 15, "magnetic_order": "ferromagnetic", "kind_of_order_is_decided_in_this_method": false}, "notes_on_the_results": {"notes": ["Its energy isn't settled. It changes the moments of atoms over 5.0 Å away by up to 1.2 μB, so the supercell has left the crystal's magnetic state. In a supercell of 88 atoms that repeats every 11.1 Å, the calculation gave 1.92 eV for the vacancy, against fcc Cu (space group Fm-3m). That is after 0.05 eV was taken off, by an estimate, for electrons or holes that crowd the bands. The cell's net moment changed by −3.39 μB. A lone vacancy's energy in this crystal may be very different, so nothing here counts as a value. A learned potential (PET-OMat) gave DFT its first guess. Four further starting structures for DFT had a new bond between two of the vacancy's anions. Those gave no clearly lower form.", "The remaining notes are on the crystal's structure and ground state.", "The magnetic order is undecided, since the lowest states are too close to rank with confidence.", "The gap depends on the order: in r²SCAN and on the same k-points, another state, with opposed spins and no net moment, has a gap that is 0.10 eV wider.", "Without a U, the gap in r²SCAN of a compound with moments on an open d shell can be several times too narrow."]}, "run_times": {"this_property": ["The learned potential PET-OMat, relaxations of a supercell with a vacancy (87 atoms, 1 defect position): 63 s on 16 vCPUs (AMD EPYC).", "r²SCAN relaxation in a fixed cell, 9 runs (4 k-points, spin-polarised): from 48 s (87 atoms, 5 steps) to 2.4 min (87 atoms, 12 steps) on 16 vCPUs, summing to 12 min.", "r²SCAN single point, 10 runs (spin-polarised): from 17 s (22 atoms, 64 k-points) to 2.2 min (87 atoms, 16 k-points) on 16 vCPUs (Intel Xeon), summing to 8.8 min.", "r²SCAN single point (22 atoms, 16 k-points, spin-polarised): 25 s on 4 vCPUs (Intel Xeon).", "Together these used 5.9 vCPU-hours.", "Its runs, timed or not, include those on the perfect crystal, but not any shared ones behind its element's energy."]}}